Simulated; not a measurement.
{"formula": "NbRu2Ir", "space_group": "P4/mmm", "property": "Mössbauer parameters", "of": {"nucleus": "193Ir"}, "method": {"name": "r²SCAN", "program": "dft", "known_error": "These runs use's own PAW data, which differ from the ground state's."}, "notes": ["Spin–orbit coupling is left out, which can move the gradients at and beside Ir. In our tests it moved some heavy elements' by next to nothing, and Bi's in Bi₂Se₃ by over half."], "structure": {"cell": {"a": 3.881, "c": 3.878}, "sites": [["Nb", "1a", 0, 0, 0], ["Ru", "2e", 0, 0.5, 0.5], ["Ir", "1c", 0.5, 0.5, 0]], "relaxed_in": "r²SCAN", "starting_structure": "a calculated one from the Open Quantum Materials Database"}, "values": {"sites": {"Ir": {"isomer_shift_mm_per_s": 1.32, "quadrupole_splitting_mm_per_s": -0.62, "Vzz_1e21_V_per_m2": -4.01, "asymmetry": 0, "Vzz_axis": "along c"}}}, "ground_state": {"method": "r²SCAN", "program": "dft", "energy_above_hull_meV_per_atom": 7, "magnetic_order": "none"}, "notes_on_the_results": {"notes": ["The parameters are for atoms at rest. Velocities are for the γ ray of 73 keV. The splitting has the sign of eQVzz, for the ground level's tabulated quadrupole moment Q of +751 mb (Stone, IAEA, INDC(NDS)-0833, 2021).", "By Löwdin's projections in the DFT code, Ir's d orbitals hold 7.85 electrons, and dxy + dx²−y² − (dxz + dyz)/2 − dz² is +0.04, with z along the axis of Vzz. These counts move charge from anions to cations, so they compare only between sites with like neighbours, and to about 0.03 electron. A positive imbalance makes Vzz more positive, but uneven p orbitals, which aren't counted, often outweigh it.", "The isomer shift is against Ir metal, from the density at the nucleus by a straight line that is fitted to the measured shifts of 7 sites. So few sites make the known error itself unsure, and five of them are complex ions, which we calculated in salts of our own choice."]}, "run_times": {"this_property": ["r²SCAN single point with electric field gradients (4 atoms, 17,100 k-points): 2.8 min on 4 vCPUs (Intel Xeon).", "r²SCAN single point with electric field gradients on a coarser k-mesh as a check (4 atoms, 6,750 k-points): 30 s on 4 vCPUs (Intel Xeon).", "r²SCAN single point (4 atoms, 3,456 k-points): 21 s on 4 vCPUs (AMD EPYC).", "Together these used 15 vCPU-minutes."]}}